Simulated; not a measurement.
{"formula": "Ca2MnVO6", "space_group": "P2_1/m", "property": "infrared spectrum", "method": {"name": "r²SCAN+U (U = 1.7 eV on Mn and 1 eV on V), from the harmonic vibrations at Γ and the Born charges, with those charges from Berry phases, and with the electronic permittivity in HSE06", "program": "dft", "known_error": "In our tests of r²SCAN on 200 measured infrared and Raman lines of 41 crystals, half of the frequencies were within 1.6% and nine in ten within 7%, soft ones worst, but no intensity was compared with a measurement; none of those tests was on a magnet."}, "notes": ["In our tests HSE06's electronic permittivity was 5% below the measured one in MnO, and 7 to 25% below PBEsol+U's in four oxides.", "By symmetry, the optical modes are 14Ag + 10Bg, seen in Raman spectra alone; and 15Au + 18Bu, seen in infrared spectra alone.", "Only a few kinds of bond are examined in naming a mode's motion, so it may also stretch others.", "The lines are at their harmonic, transverse frequencies, and a negative one is imaginary. Stability away from Γ wasn't calculated. Intensities are areas, averaged over directions and for a mole of the formula as it's written. A relative one has the largest as 100, and is null where symmetry forbids the line. Brackets give the direction of the field that is absorbed. Only the main shares of the kinetic energy are given.", "The remaining notes are on the crystal's structure and ground state.", "In our tests on oxides, the gap in r²SCAN with a U missed measured ones by 0.5 eV on average, and was about as often too wide as too narrow.", "r²SCAN+U can choose the wrong magnetic order, or give one to a crystal that really has none."], "caution": "Some of these results are doubtful; see the notes after them.", "values": {"infrared_active_lines": 33, "strongest_line_cm-1": null, "as_calculated_for_the_unstable_structure": {"strongest_line_cm-1": null, "its_intensity_km_per_mol": null, "total_intensity_km_per_mol": 18283, "highest_polar_longitudinal_frequency_cm-1": 804, "lines": [{"frequency_cm-1": -336, "symmetry": "Au (∥ b)", "relative_intensity": 100, "raman_active": false, "kinetic_energy": "V 65%, O 35%", "motion": "stretches V–O"}, {"frequency_cm-1": 16, "symmetry": "Bu (⊥ b)", "relative_intensity": 48, "raman_active": false, "kinetic_energy": "Ca 40%, V 34%, O 24%"}, {"frequency_cm-1": 107, "symmetry": "Au (∥ b)", "relative_intensity": 0, "raman_active": false, "kinetic_energy": "V 43%, Mn 21%, O 18%"}, {"frequency_cm-1": 146, "symmetry": "Bu (⊥ b)", "relative_intensity": 4, "raman_active": false, "kinetic_energy": "Ca 66%"}, {"frequency_cm-1": 153, "symmetry": "Au (∥ b)", "relative_intensity": 0, "raman_active": false, "kinetic_energy": "Ca 51%, O 30%"}, {"frequency_cm-1": 164, "symmetry": "Ag", "relative_intensity": null, "raman_active": true, "kinetic_energy": "Ca 56%, O 44%"}, {"frequency_cm-1": 170, "symmetry": "Au (∥ b)", "relative_intensity": 0, "raman_active": false, "kinetic_energy": "Mn 60%, O 20%"}, {"frequency_cm-1": 173, "symmetry": "Ag", "relative_intensity": null, "raman_active": true, "kinetic_energy": "Ca 68%, O 32%"}, {"frequency_cm-1": 186, "symmetry": "Bu (⊥ b)", "relative_intensity": 35, "raman_active": false, "kinetic_energy": "O 44%, Mn 40%"}, {"frequency_cm-1": 188, "symmetry": "Au (∥ b)", "relative_intensity": 0, "raman_active": false, "kinetic_energy": "O 52%, Mn 20%, Ca 16%"}, {"frequency_cm-1": 188, "symmetry": "Ag", "relative_intensity": null, "raman_active": true, "kinetic_energy": "Ca 73%, O 27%"}, {"frequency_cm-1": 190, "symmetry": "Au (∥ b)", "relative_intensity": 3, "raman_active": false, "kinetic_energy": "Ca 34%, O 30%, V 19%"}, {"frequency_cm-1": 194, "symmetry": "Bg", "relative_intensity": null, "raman_active": true, "kinetic_energy": "O 68%, Ca 32%"}, {"frequency_cm-1": 203, "symmetry": "Ag", "relative_intensity": null, "raman_active": true, "kinetic_energy": "O 87%"}, {"frequency_cm-1": 210, "symmetry": "Bu (⊥ b)", "relative_intensity": 18, "raman_active": false, "kinetic_energy": "Mn 43%, Ca 32%, O 19%"}, {"frequency_cm-1": 227, "symmetry": "Bg", "relative_intensity": null, "raman_active": true, "kinetic_energy": "Ca 82%, O 18%"}, {"frequency_cm-1": 232, "symmetry": "Bu (⊥ b)", "relative_intensity": 21, "raman_active": false, "kinetic_energy": "O 49%, Ca 45%"}, {"frequency_cm-1": 233, "symmetry": "Bu (⊥ b)", "relative_intensity": 7, "raman_active": false, "kinetic_energy": "Ca 66%, O 19%"}, {"frequency_cm-1": 233, "symmetry": "Ag", "relative_intensity": null, "raman_active": true, "kinetic_energy": "Ca 90%"}, {"frequency_cm-1": 250, "symmetry": "Au (∥ b)", "relative_intensity": 1, "raman_active": false, "kinetic_energy": "O 36%, Mn 33%, Ca 25%"}, {"frequency_cm-1": 251, "symmetry": "Bg", "relative_intensity": null, "raman_active": true, "kinetic_energy": "Ca 74%, O 26%"}, {"frequency_cm-1": 258, "symmetry": "Ag", "relative_intensity": null, "raman_active": true, "kinetic_energy": "Ca 78%, O 22%"}, {"frequency_cm-1": 274, "symmetry": "Au (∥ b)", "relative_intensity": 15, "raman_active": false, "kinetic_energy": "O 60%, Mn 20%"}, {"frequency_cm-1": 287, "symmetry": "Ag", "relative_intensity": null, "raman_active": true, "kinetic_energy": "O 96%"}, {"frequency_cm-1": 294, "symmetry": "Bu (⊥ b)", "relative_intensity": 2, "raman_active": false, "kinetic_energy": "O 51%, Mn 23%, V 20%"}, {"frequency_cm-1": 298, "symmetry": "Bu (⊥ b)", "relative_intensity": 6, "raman_active": false, "kinetic_energy": "O 86%"}, {"frequency_cm-1": 304, "symmetry": "Bu (⊥ b)", "relative_intensity": 3, "raman_active": false, "kinetic_energy": "O 69%, Ca 16%"}, {"frequency_cm-1": 306, "symmetry": "Au (∥ b)", "relative_intensity": 2, "raman_active": false, "kinetic_energy": "O 74%, Mn 16%"}, {"frequency_cm-1": 322, "symmetry": "Ag", "relative_intensity": null, "raman_active": true, "kinetic_energy": "O 89%"}, {"frequency_cm-1": 342, "symmetry": "Bu (⊥ b)", "relative_intensity": 12, "raman_active": false, "kinetic_energy": "O 67%"}, {"frequency_cm-1": 348, "symmetry": "Bg", "relative_intensity": null, "raman_active": true, "kinetic_energy": "O 97%"}, {"frequency_cm-1": 356, "symmetry": "Bg", "relative_intensity": null, "raman_active": true, "kinetic_energy": "O 95%"}, {"frequency_cm-1": 362, "symmetry": "Bu (⊥ b)", "relative_intensity": 0, "raman_active": false, "kinetic_energy": "O 50%, V 23%, Ca 22%"}, {"frequency_cm-1": 370, "symmetry": "Ag", "relative_intensity": null, "raman_active": true, "kinetic_energy": "O 95%"}, {"frequency_cm-1": 378, "symmetry": "Au (∥ b)", "relative_intensity": 0, "raman_active": false, "kinetic_energy": "Mn 45%, V 41%"}, {"frequency_cm-1": 388, "symmetry": "Bu (⊥ b)", "relative_intensity": 9, "raman_active": false, "kinetic_energy": "O 85%"}, {"frequency_cm-1": 398, "symmetry": "Au (∥ b)", "relative_intensity": 0, "raman_active": false, "kinetic_energy": "V 43%, O 40%"}, {"frequency_cm-1": 406, "symmetry": "Bg", "relative_intensity": null, "raman_active": true, "kinetic_energy": "O 100%", "motion": "stretches Mn–O and V–O"}, {"frequency_cm-1": 420, "symmetry": "Bu (⊥ b)", "relative_intensity": 7, "raman_active": false, "kinetic_energy": "Mn 49%, V 30%, O 17%"}, {"frequency_cm-1": 468, "symmetry": "Ag", "relative_intensity": null, "raman_active": true, "kinetic_energy": "O 100%"}, {"frequency_cm-1": 469, "symmetry": "Bu (⊥ b)", "relative_intensity": 3, "raman_active": false, "kinetic_energy": "O 55%, V 20%, Mn 19%"}, {"frequency_cm-1": 470, "symmetry": "Bg", "relative_intensity": null, "raman_active": true, "kinetic_energy": "O 100%"}, {"frequency_cm-1": 476, "symmetry": "Ag", "relative_intensity": null, "raman_active": true, "kinetic_energy": "O 99%"}, {"frequency_cm-1": 489, "symmetry": "Bu (⊥ b)", "relative_intensity": 4, "raman_active": false, "kinetic_energy": "O 62%, V 28%"}, {"frequency_cm-1": 498, "symmetry": "Ag", "relative_intensity": null, "raman_active": true, "kinetic_energy": "O 99%"}, {"frequency_cm-1": 508, "symmetry": "Ag", "relative_intensity": null, "raman_active": true, "kinetic_energy": "O 100%"}, {"frequency_cm-1": 510, "symmetry": "Au (∥ b)", "relative_intensity": 0, "raman_active": false, "kinetic_energy": "O 85%", "motion": "stretches V–O"}, {"frequency_cm-1": 514, "symmetry": "Bg", "relative_intensity": null, "raman_active": true, "kinetic_energy": "O 98%", "motion": "stretches V–O and Mn–O"}, {"frequency_cm-1": 522, "symmetry": "Au (∥ b)", "relative_intensity": 0, "raman_active": false, "kinetic_energy": "O 92%", "motion": "stretches Mn–O"}, {"frequency_cm-1": 526, "symmetry": "Bu (⊥ b)", "relative_intensity": 9, "raman_active": false, "kinetic_energy": "O 61%, V 28%"}, {"frequency_cm-1": 537, "symmetry": "Au (∥ b)", "relative_intensity": 2, "raman_active": false, "kinetic_energy": "O 94%", "motion": "stretches V–O"}, {"frequency_cm-1": 552, "symmetry": "Bu (⊥ b)", "relative_intensity": 15, "raman_active": false, "kinetic_energy": "O 90%", "motion": "stretches Mn–O and V–O"}, {"frequency_cm-1": 579, "symmetry": "Bu (⊥ b)", "relative_intensity": 23, "raman_active": false, "kinetic_energy": "O 73%, V 20%", "motion": "stretches V–O"}, {"frequency_cm-1": 593, "symmetry": "Au (∥ b)", "relative_intensity": 29, "raman_active": false, "kinetic_energy": "O 88%", "motion": "stretches Mn–O"}, {"frequency_cm-1": 712, "symmetry": "Ag", "relative_intensity": null, "raman_active": true, "kinetic_energy": "O 100%", "motion": "stretches V–O and Mn–O"}, {"frequency_cm-1": 722, "symmetry": "Bg", "relative_intensity": null, "raman_active": true, "kinetic_energy": "O 98%", "motion": "stretches Mn–O"}, {"frequency_cm-1": 781, "symmetry": "Bg", "relative_intensity": null, "raman_active": true, "kinetic_energy": "O 100%", "motion": "stretches V–O"}]}}, "structure": {"cell": {"a": 5.352, "b": 7.405, "c": 5.499, "beta": 93.03}, "sites": [["Ca", "2e", 0.0052, 0.25, 0.4448], ["Ca", "2e", 0.4903, 0.25, 0.9519], ["Mn", "2a", 0, 0, 0], ["V", "2d", 0.5, 0, 0.5], ["O", "2e", 0.5794, 0.25, 0.5197], ["O", "2e", 0.9226, 0.25, 0.0143], ["O", "4f", 0.2293, 0.0395, 0.6846], ["O", "4f", 0.2985, 0.041, 0.2118]], "relaxed_in": "r²SCAN+U (U = 1.7 eV on Mn and 1 eV on V)", "starting_structure": "a guess, made by putting other elements into a known structure and scaling its cell"}, "ground_state": {"method": "r²SCAN+U", "program": "dft", "energy_above_hull_meV_per_atom": 65, "magnetic_order": "antiferromagnetic"}, "notes_on_the_results": {"notes": ["The mode at 336i cm⁻¹ would give the strongest line if its frequency were real. No line or strength counts as a value, since the structure is unstable.", "The Born charges, as means over directions and each element's atoms, are 2.46 for Ca, 4.24 for Mn, 8.31 for V and −2.91 for O. A line's dipole needn't follow from the mean Born charges, since their principal values run from 1.81 to 3.18 for Ca and from −6.86 to −1.36 for O.", "An imaginary frequency means that in r²SCAN+U the crystal would distort along that vibration. Moving the atoms along the vibration at 336i cm⁻¹ would lower the space group to P2_1."]}, "run_times": {"this_property": ["r²SCAN+U finite-difference Γ-point phonons with their ground state (40 atoms, 60 k-points, spin-polarised): 23 min on 16 vCPUs (AMD EPYC).", "r²SCAN+U single point with Berry-phase polarisation, 35 runs (40 atoms, 140 k-points, spin-polarised): 75 s to 6.5 min each on 16 vCPUs, summing to 2.0 h.", "HSE06 single point (40 atoms, 16 k-points, spin-polarised): 12 min on 16 vCPUs (Intel Xeon).", "HSE06 DFPT permittivity and Born charges with their ground state (40 atoms, 16 k-points, spin-polarised): 1.7 h on 32 vCPUs (Intel Xeon).", "Together these used 94 vCPU-hours."]}}